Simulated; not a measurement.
{"formula": "Mg2CoZn", "space_group": "Imm2", "property": "electric field gradients and quadrupole couplings", "method": {"name": "r²SCAN", "program": "dft", "known_error": "In our tests on 74 crystals, none a known magnet or with a U, 83 quadrupole couplings lay typically 10% from the measured ones, but small ones can be far off, and in four salts with nearly degenerate d orbitals Fe's Mössbauer splittings were mostly 1.6 to 3 times too large."}, "notes": ["The gradients are for atoms at rest. Vzz is the tensor's principal value of largest size. A coupling is the size of eQVzz/h, for the isotope's tabulated quadrupole moment Q (Stone, IAEA, INDC(NDS)-0833, 2021). A site's number counts its element's sites in the structure's order.", "The gradients are those of the magnetic state, whose order, uneven filling of the orbitals or slight distortion can give a site a gradient or an asymmetry that the structure's symmetry forbids. Where it makes a site's atoms differ, the largest is given. An NQR line leaves out the hyperfine field of that order, which would split it.", "The remaining notes are on the crystal's structure and ground state.", "r²SCAN puts the magnetic metals Cr, Fe and Co too low in energy beside many of their compounds, so one that has been made can seem unstable, most of all where that element is among its competing phases.", "r²SCAN can give a metal moments that are too large, or that the real one lacks, and can choose the wrong order."], "caution": "Some of these results are doubtful; see the notes after them.", "structure": {"cell": {"a": 3.179, "b": 4.445, "c": 9.065}, "sites": [["Mg", "2a", 0, 0, 0], ["Mg", "2b", 0, 0.5, 0.2175], ["Co", "2a", 0, 0, 0.4738], ["Zn", "2b", 0, 0.5, 0.7658]], "relaxed_in": "r²SCAN", "starting_structure": "a calculated one from the Alexandria database"}, "values": {"sites": {"Mg1": {"Vzz_1e21_V_per_m2": 1.29, "asymmetry": 0.64, "isotope": "25Mg", "quadrupole_coupling_size_MHz": 6.19, "highest_NQR_line_MHz": 1.74}, "Mg2": {"Vzz_1e21_V_per_m2": -0.43, "asymmetry": 0.56, "isotope": "25Mg", "quadrupole_coupling_size_MHz": 2.07, "highest_NQR_line_MHz": 0.589}, "Co": {"Vzz_1e21_V_per_m2": -2.5, "asymmetry": 0.35, "Vzz_axis": "at 50° to its shortest bond (to Zn)", "isotope": "59Co", "quadrupole_coupling_size_MHz": 25.4, "highest_NQR_line_MHz": 5.38}, "Zn": {"Vzz_1e21_V_per_m2": 2.42, "asymmetry": 0.71, "isotope": "67Zn", "quadrupole_coupling_size_MHz": 7.14, "highest_NQR_line_MHz": 1.98}}}, "ground_state": {"method": "r²SCAN", "program": "dft", "energy_above_hull_meV_per_atom": 95, "magnetic_order": "antiferromagnetic"}, "notes_on_the_results": {"notes": ["By Löwdin's projections, Co's d orbitals hold 7.99 electrons, and dxy + dx²−y² − (dxz + dyz)/2 − dz² is −0.01, with z along the axis of Vzz. These counts move charge from anions to cations, so they compare only between sites with like neighbours, and to about 0.03 electron. A positive imbalance makes Vzz more positive, but uneven p orbitals, which aren't counted, often outweigh it.", "At Mg1, Mg2 and Zn, a coarser mesh of k-points may change the gradient by up to a quarter, or by 0.04 × 10²¹ V/m² where it is small."]}, "run_times": {"this_property": ["r²SCAN single point with electric field gradients, 2 runs (8 atoms, spin-polarised): 1.7 min (1,584 k-points) and 3.1 min (3,200 k-points) on 16 vCPUs (AMD EPYC).", "r²SCAN single point (8 atoms, 800 k-points, spin-polarised): 60 s on 16 vCPUs (AMD EPYC).", "Together these used 93 vCPU-minutes."]}}